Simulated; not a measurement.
{"material": "amorphous AlN on InGaAs₂", "family": "amorphous insulators on silicon, germanium and other cubic channels", "design": {"channel": "InGaAs2", "host": "Al", "guest": null, "share": 0.4, "nitrogen": 1}, "what": "one periodic stack of amorphous AlN and InGaAs₂(001), with two interfaces", "formula": "Al101Ga24In24As40N109", "method": "A stack is periodic, with two abrupt interfaces on InGaAs₂(001), and has no native oxide, interlayer, hydrogen or fixed charge. Both of the channel's faces end in Ga and In. The insulator has just enough extra anions to take the electrons of the faces' cut bonds. The channel is an unstrained, ordered cell of eight atoms, and not a random alloy. The insulator was melted and quenched between the faces by the learned potential PET-MAD, with every mass set to 25 u, under restraints that keep the channel whole, its back bonds free of anions, the anions apart and the film unpolarised. Then r²SCAN relaxed it for up to about eight steps at one k-point, with the channel's inner planes held, and lined up the two sides by the potentials at their atoms. The insulator's edges are medians over 6 cells of the glass alone, which PET-MAD quenched and r²SCAN relaxed. They are from PBE0 with 1/ε∞ of exact exchange, in one snapshot of PET-MAD's zero-point and 300 K vibrations. The channel's edges are HSE06's at r²SCAN's lattice, with the valence edge raised as spin–orbit coupling raises r²SCAN's. The code is our DFT code, but for the channel's lattice and spin–orbit shift and the glass's ε∞, which are VASP's.", "check_against_measurements": {"summary": "This method failed its check, against internal photoemission from one group on 12 channels and photoemission from seven groups on silicon. Between channels, a change in the insulator's conduction edge over the channel's valence edge was 0.68 eV off (root mean square), where 0.5 was allowed and predicting no change gives 0.70. A change of insulator was 0.69 eV off for electrons, against 0.64, and 0.87 for holes, against 0.92. Without silica, both were about twice as far off as predicting no change. Against internal photoemission, the conduction edges of insulators other than silica lay 0.5 eV too low on silicon, on average, and 0.5 eV too high on germanium. Barriers for holes were 0.7 eV too high on average, and Al₂O₃'s and HfO₂'s on silicon 0.9 to 2.3 eV too high. Nine of the alloy channels weren't compared, SiGe among them. The channel's gap, which the barrier for electrons subtracts, is unchecked, as are the density, the permittivity and the bonds.", "properties": {}}, "caveats": ["The potential feels no long-range field, and it sets where the ions near the interface end up, and so the interface's dipole. Melting eight pairs again in r²SCAN moved their mean barriers by up to 0.7 eV, and the standard errors leave that out.", "A stack has a gap if r²SCAN gives it over 0.3 eV at its one k-point. The others are averaged in, and the mean is unsound if they are the majority.", "By our own rule, a cell is partly crystallised if its cations' strongest Bragg peak is over half a perfect crystal's. Glassy ones have 0.15 to 0.4 of it, and some lie between.", "The hybrid's gaps of these glasses can miss those of real films by about 2 eV either way. Silica's is 9.9 eV against a measured 8.9 (Afanas'ev and Stesmans, 2000)."], "this_stack": {"electron_barrier_ev": 2.434, "hole_barrier_ev": 0.684, "r2scan_gap_at_one_k_point_ev": 0.589}, "mean_of_all_stacks": {"electron_barrier_ev": 1.973, "hole_barrier_ev": 1.145, "percent_with_a_gap": 90.0}, "partly_crystallised": false, "strongest_bragg_peak_of_the_cations": 0.116, "mean_atom_of_the_channel_faces": {"bonds_to_insulator_anions": 1.5, "bonds_to_insulator_cations": 0.438, "bonds_along_the_face": 0.0, "share_with_under_four_bonds": 0.312}, "largest_force_left_ev_angstrom": 0.404, "quench_ps": 13.8, "structure_from_learned_potential": {"lattice_angstrom": [[11.782, 0.0, 0.0], [0.0, 11.782, 0.0], [0.0, 0.0, 34.922]], "sites_fractional": [["Ga", 0.0232, 0.0654, 0.4287], ["In", 0.2583, 0.2437, 0.3978], ["Ga", 0.9927, 0.5004, 0.4226], ["In", 0.2853, 0.8016, 0.4237], ["Ga", 0.509, 0.9898, 0.415], ["In", 0.6798, 0.2105, 0.4259], ["Ga", 0.4591, 0.4858, 0.4147], ["In", 0.7408, 0.7331, 0.4355], ["As", 0.115, 0.392, 0.3753], ["As", 0.4102, 0.1201, 0.3697], ["As", 0.1073, 0.8868, 0.3871], ["As", 0.3814, 0.644, 0.379], ["As", 0.6044, 0.3731, 0.3806], ["As", 0.874, 0.1412, 0.384], ["As", 0.631, 0.8602, 0.3812], ["As", 0.873, 0.6265, 0.3831], ["Ga", 0.9954, 0.252, 0.3373], ["In", 0.2429, 0.9927, 0.3379], ["Ga", 0.9998, 0.7539, 0.3411], ["In", 0.2564, 0.5115, 0.3352], ["Ga", 0.5082, 0.2576, 0.3323], ["In", 0.7575, 0.002, 0.3391], ["Ga", 0.5075, 0.7526, 0.3363], ["In", 0.7493, 0.5003, 0.3381], ["As", 0.1151, 0.125, 0.2952], ["As", 0.385, 0.375, 0.2952], ["As", 0.1151, 0.625, 0.2952], ["As", 0.385, 0.875, 0.2952], ["As", 0.6151, 0.125, 0.2952], ["As", 0.885, 0.375, 0.2952], ["As", 0.6151, 0.625, 0.2952], ["As", 0.885, 0.875, 0.2952], ["Ga", 0.0, 0.0, 0.253], ["In", 0.25, 0.25, 0.253], ["Ga", 0.0, 0.5, 0.253], ["In", 0.25, 0.75, 0.253], ["Ga", 0.5, 0.0, 0.253], ["In", 0.75, 0.25, 0.253], ["Ga", 0.5, 0.5, 0.253], ["In", 0.75, 0.75, 0.253], ["As", 0.1151, 0.375, 0.2109], ["As", 0.385, 0.125, 0.2109], ["As", 0.1151, 0.875, 0.2109], ["As", 0.385, 0.625, 0.2109], ["As", 0.6151, 0.375, 0.2109], ["As", 0.885, 0.125, 0.2109], ["As", 0.6151, 0.875, 0.2109], ["As", 0.885, 0.625, 0.2109], ["Ga", 0.0, 0.25, 0.1687], ["In", 0.25, 0.0, 0.1687], ["Ga", 0.0, 0.75, 0.1687], ["In", 0.25, 0.5, 0.1687], ["Ga", 0.5, 0.25, 0.1687], ["In", 0.75, 0.0, 0.1687], ["Ga", 0.5, 0.75, 0.1687], ["In", 0.75, 0.5, 0.1687], ["As", 0.1151, 0.125, 0.1265], ["As", 0.385, 0.375, 0.1265], ["As", 0.1151, 0.625, 0.1265], ["As", 0.385, 0.875, 0.1265], ["As", 0.6151, 0.125, 0.1265], ["As", 0.885, 0.375, 0.1265], ["As", 0.6151, 0.625, 0.1265], ["As", 0.885, 0.875, 0.1265], ["Ga", 1.0, 0.004, 0.0844], ["In", 0.2542, 0.2483, 0.0839], ["Ga", 0.0038, 0.5003, 0.0843], ["In", 0.2522, 0.7512, 0.0839], ["Ga", 0.5039, 0.0018, 0.0828], ["In", 0.754, 0.2491, 0.0837], ["Ga", 0.497, 0.5083, 0.0843], ["In", 0.7477, 0.7526, 0.0844], ["As", 0.1286, 0.3849, 0.0422], ["As", 0.3957, 0.137, 0.0371], ["As", 0.1329, 0.8969, 0.0421], ["As", 0.3975, 0.6434, 0.0395], ["As", 0.631, 0.3971, 0.0434], ["As", 0.8856, 0.1246, 0.0386], ["As", 0.6382, 0.898, 0.0407], ["As", 0.8975, 0.6406, 0.0413], ["Ga", 0.0241, 0.239, 0.0043], ["In", 0.2475, 0.0319, 0.9922], ["Ga", 0.9791, 0.8115, 0.0072], ["In", 0.2518, 0.529, 0.9976], ["Ga", 0.5058, 0.2898, 0.0016], ["In", 0.7738, 0.0058, 0.9841], ["Ga", 0.521, 0.788, 0.9986], ["In", 0.7468, 0.5427, 0.9987], ["N", 0.4891, 0.0019, 0.5916], ["Al", 0.6489, 0.0231, 0.5845], ["Al", 0.929, 0.4905, 0.7756], ["Al", 0.725, 0.7078, 0.6879], ["Al", 0.1473, 0.6391, 0.4895], ["Al", 0.9156, 0.8497, 0.9188], ["Al", 0.1553, 0.6961, 0.6583], ["N", 0.9748, 0.932, 0.7497], ["Al", 0.6441, 0.7504, 0.5132], ["Al", 0.4203, 0.8499, 0.8566], ["Al", 0.2364, 0.4438, 0.7932], ["N", 0.5242, 0.4863, 0.5965], ["Al", 0.3334, 0.4732, 0.5053], ["Al", 0.2699, 0.0705, 0.8354], ["Al", 0.0479, 0.257, 0.8295], ["Al", 0.1187, 0.6783, 0.7818], ["Al", 0.5419, 0.5208, 0.4912], ["Al", 0.0113, 0.4829, 0.4947], ["Al", 0.8644, 0.1287, 0.8156], ["N", 0.2257, 0.3618, 0.9093], ["N", 0.3395, 0.564, 0.9431], ["Al", 0.2692, 0.048, 0.4686], ["N", 0.758, 0.0551, 0.5447], ["Al", 0.4774, 0.9779, 0.4875], ["N", 0.5607, 0.9218, 0.8682], ["Al", 0.5072, 0.6175, 0.5696], ["Al", 0.3125, 0.9325, 0.6823], ["Al", 0.6587, 0.4551, 0.5736], ["N", 0.8137, 0.4719, 0.6073], ["N", 0.668, 0.6414, 0.5554], ["Al", 0.0678, 0.9947, 0.8539], ["N", 0.2217, 0.5848, 0.6897], ["Al", 0.1363, 0.4964, 0.6153], ["N", 0.1724, 0.4005, 0.745], ["Al", 0.8893, 0.2586, 0.4873], ["N", 0.8731, 0.3029, 0.5391], ["Al", 0.2866, 0.7104, 0.7127], ["Al", 0.6256, 0.4406, 0.9257], ["N", 0.7917, 0.0958, 0.7086], ["N", 0.9793, 0.425, 0.9023], ["Al", 0.2728, 0.8929, 0.7761], ["N", 0.0327, 0.452, 0.661], ["N", 0.3317, 0.3582, 0.5433], ["N", 0.0225, 0.7453, 0.8164], ["N", 0.5093, 0.8397, 0.5138], ["Al", 0.9473, 0.9512, 0.6], ["Al", 0.4731, 0.9702, 0.7817], ["Al", 0.3961, 0.7183, 0.9297], ["N", 0.0676, 0.2468, 0.9554], ["N", 0.1334, 0.1476, 0.8619], ["N", 0.9383, 0.9966, 0.8244], ["Al", 0.7341, 0.7353, 0.5946], ["Al", 0.3968, 0.3919, 0.5902], ["Al", 0.1305, 0.088, 0.6026], ["N", 0.4048, 0.6983, 0.8743], ["Al", 0.1062, 0.5002, 0.7109], ["Al", 0.0501, 0.763, 0.5796], ["Al", 0.5785, 0.241, 0.6223], ["N", 0.4251, 0.0978, 0.8117], ["Al", 0.218, 0.9184, 0.9121], ["N", 0.6735, 0.2898, 0.582], ["Al", 0.3445, 0.5038, 0.6686], ["Al", 0.6181, 0.9169, 0.9205], ["N", 0.2499, 0.1854, 0.7271], ["Al", 0.8073, 0.103, 0.6559], ["Al", 0.0387, 0.7318, 0.8679], ["N", 0.9041, 0.886, 0.9701], ["N", 0.1548, 0.9749, 0.6903], ["Al", 0.5275, 0.5995, 0.8607], ["Al", 0.8551, 0.3374, 0.8859], ["N", 0.194, 0.7819, 0.7498], ["Al", 0.3902, 0.11, 0.7169], ["N", 0.6308, 0.7122, 0.7301], ["Al", 0.8736, 0.9558, 0.7072], ["Al", 0.8882, 0.5116, 0.6538], ["Al", 0.1216, 0.4514, 0.873], ["N", 0.4295, 0.4476, 0.4633], ["Al", 0.5124, 0.7281, 0.6463], ["Al", 0.2886, 0.7655, 0.6035], ["N", 0.2592, 0.7407, 0.4794], ["Al", 0.0953, 0.2452, 0.4694], ["N", 0.4483, 0.7359, 0.5975], ["Al", 0.1688, 0.1923, 0.9146], ["Al", 0.5052, 0.8606, 0.5699], ["N", 0.1534, 0.2322, 0.5179], ["N", 0.1691, 0.9852, 0.5054], ["N", 0.669, 0.6731, 0.6391], ["N", 0.8943, 0.5468, 0.5244], ["Al", 0.7005, 0.645, 0.8116], ["N", 0.148, 0.6619, 0.607], ["N", 0.7587, 0.8495, 0.9042], ["Al", 0.0449, 0.0326, 0.7821], ["N", 0.7872, 0.5414, 0.7877], ["N", 0.8833, 0.2683, 0.8404], ["N", 0.3775, 0.0835, 0.5086], ["N", 0.5244, 0.8609, 0.6722], ["Al", 0.3816, 0.103, 0.6106], ["Al", 0.3014, 0.2916, 0.6478], ["Al", 0.6905, 0.8336, 0.8547], ["N", 0.2814, 0.438, 0.6244], ["N", 0.1742, 0.4911, 0.504], ["N", 0.8481, 0.3633, 0.7515], ["N", 0.5178, 0.1924, 0.8831], ["Al", 0.7593, 0.6843, 0.9066], ["N", 0.4012, 0.8395, 0.8042], ["Al", 0.108, 0.2575, 0.7453], ["Al", 0.8791, 0.1859, 0.5745], ["Al", 0.475, 0.06, 0.8638], ["N", 0.6496, 0.0587, 0.9449], ["N", 0.6687, 0.6692, 0.8638], ["N", 0.4784, 0.5866, 0.6707], ["N", 0.8796, 0.2274, 0.6291], ["N", 0.5261, 0.1916, 0.7352], ["N", 0.3287, 0.9711, 0.8731], ["N", 0.761, 0.1621, 0.7799], ["N", 0.6492, 0.4358, 0.5201], ["Al", 0.1675, 0.3749, 0.5423], ["N", 0.6027, 0.0401, 0.4594], ["N", 0.1752, 0.1437, 0.4381], ["Al", 0.4078, 0.6852, 0.7888], ["N", 0.5128, 0.3406, 0.9522], ["N", 0.9855, 0.3635, 0.4614], ["N", 0.8885, 0.8121, 0.5805], ["Al", 0.0972, 0.3916, 0.9414], ["N", 0.6068, 0.9466, 0.754], ["N", 0.2539, 0.7838, 0.9363], ["Al", 0.5928, 0.5154, 0.6442], ["Al", 0.9164, 0.8522, 0.8011], ["N", 0.1569, 0.2016, 0.6418], ["N", 0.176, 0.9844, 0.8051], ["Al", 0.5426, 0.3343, 0.7042], ["Al", 0.6668, 0.0952, 0.7432], ["N", 0.8222, 0.5773, 0.6958], ["Al", 0.093, 0.866, 0.7238], ["Al", 0.5263, 0.6021, 0.7216], ["N", 0.0645, 0.42, 0.5771], ["Al", 0.3044, 0.2035, 0.5354], ["Al", 0.3114, 0.3309, 0.7344], ["N", 0.3734, 0.9563, 0.736], ["Al", 0.5119, 0.835, 0.7233], ["N", 0.1155, 0.3982, 0.8246], ["N", 0.3828, 0.3663, 0.7817], ["N", 0.6353, 0.3548, 0.6584], ["N", 0.0372, 0.7668, 0.6836], ["Al", 0.5769, 0.3232, 0.8639], ["N", 0.9119, 0.9798, 0.6519], ["N", 0.7994, 0.7959, 0.4986], ["N", 0.657, 0.0941, 0.6334], ["N", 0.0929, 0.5467, 0.9589], ["N", 0.3768, 0.9494, 0.4444], ["Al", 0.3835, 0.4226, 0.9206], ["Al", 0.9169, 0.4397, 0.5656], ["Al", 0.5259, 0.4494, 0.7859], ["Al", 0.9307, 0.6963, 0.5038], ["Al", 0.7424, 0.5601, 0.5144], ["Al", 0.0554, 0.905, 0.6564], ["N", 0.0149, 0.2184, 0.7042], ["N", 0.511, 0.4603, 0.8866], ["N", 0.7283, 0.5584, 0.9407], ["Al", 0.1968, 0.6391, 0.9307], ["N", 0.65, 0.6299, 0.4753], ["N", 0.0212, 0.5914, 0.747], ["Al", 0.5324, 0.9948, 0.6485], ["N", 0.6663, 0.8652, 0.5742], ["N", 0.4166, 0.7015, 0.7375], ["Al", 0.0177, 0.2843, 0.6552], ["Al", 0.2742, 0.6413, 0.8527], ["N", 0.922, 0.6912, 0.9043], ["N", 0.7604, 0.8033, 0.8057], ["N", 0.0649, 0.738, 0.5264], ["Al", 0.9643, 0.5625, 0.9273], ["Al", 0.2935, 0.9881, 0.5437], ["N", 0.819, 0.8109, 0.7143], ["N", 0.0146, 0.6135, 0.4621], ["N", 0.2942, 0.832, 0.5521], ["N", 0.43, 0.5945, 0.5236], ["Al", 0.7588, 0.3134, 0.7963], ["Al", 0.7972, 0.8906, 0.5437], ["Al", 0.4814, 0.2334, 0.7887], ["Al", 0.7113, 0.8246, 0.7553], ["N", 0.9754, 0.128, 0.4782], ["Al", 0.1457, 0.1294, 0.6901], ["N", 0.2631, 0.6042, 0.8023], ["N", 0.0168, 0.1862, 0.7814], ["N", 0.3897, 0.0634, 0.6634], ["Al", 0.6105, 0.1984, 0.9241], ["N", 0.2156, 0.0574, 0.9371], ["Al", 0.8826, 0.2084, 0.7379], ["N", 0.0612, 0.8828, 0.8909], ["N", 0.1007, 0.9071, 0.6062], ["N", 0.5891, 0.4588, 0.7353], ["N", 0.9962, 0.0828, 0.5708], ["N", 0.5309, 0.5954, 0.8063], ["Al", 0.3799, 0.7425, 0.5141], ["Al", 0.7646, 0.3317, 0.6255], ["N", 0.2849, 0.7905, 0.6608], ["Al", 0.0645, 0.0933, 0.5217], ["N", 0.4253, 0.2517, 0.6142], ["N", 0.2632, 0.1011, 0.5768], ["Al", 0.7136, 0.2984, 0.5296], ["Al", 0.7095, 0.0807, 0.4951], ["Al", 0.1762, 0.8358, 0.5139], ["N", 0.1476, 0.6118, 0.8801], ["N", 0.3861, 0.3604, 0.6898], ["N", 0.708, 0.3221, 0.9029], ["Al", 0.9296, 0.6897, 0.7143], ["N", 0.5215, 0.8031, 0.947], ["N", 0.6026, 0.3305, 0.8113], ["N", 0.7367, 0.2273, 0.4821], ["Al", 0.748, 0.4884, 0.7379]]}, "structure_after_r2scan": {"lattice_angstrom": [[11.782, 0.0, 0.0], [0.0, 11.782, 0.0], [0.0, 0.0, 34.922]], "sites_fractional": [["Ga", 0.0212, 0.026, 0.4261], ["In", 0.2855, 0.252, 0.4219], ["Ga", 0.9916, 0.5082, 0.4119], ["In", 0.2675, 0.7598, 0.4251], ["Ga", 0.4956, 0.9607, 0.4195], ["In", 0.7322, 0.2285, 0.4226], ["Ga", 0.4638, 0.4739, 0.417], ["In", 0.71, 0.7015, 0.4368], ["As", 0.1209, 0.3699, 0.3822], ["As", 0.4061, 0.1195, 0.3788], ["As", 0.1079, 0.8688, 0.3849], ["As", 0.3813, 0.6258, 0.3791], ["As", 0.6116, 0.3692, 0.3812], ["As", 0.885, 0.1244, 0.3803], ["As", 0.6212, 0.845, 0.381], ["As", 0.8635, 0.6342, 0.3802], ["Ga", 0.9994, 0.2507, 0.3378], ["In", 0.2473, 0.9981, 0.3414], ["Ga", 0.9964, 0.7521, 0.3385], ["In", 0.2455, 0.4971, 0.3374], ["Ga", 0.5014, 0.2481, 0.3357], ["In", 0.7478, 0.9923, 0.3395], ["Ga", 0.5004, 0.7458, 0.3359], ["In", 0.7465, 0.4975, 0.3373], ["As", 0.1151, 0.125, 0.2952], ["As", 0.385, 0.375, 0.2952], ["As", 0.1151, 0.625, 0.2952], ["As", 0.385, 0.875, 0.2952], ["As", 0.6151, 0.125, 0.2952], ["As", 0.885, 0.375, 0.2952], ["As", 0.6151, 0.625, 0.2952], ["As", 0.885, 0.875, 0.2952], ["Ga", 0.0, 0.0, 0.253], ["In", 0.25, 0.25, 0.253], ["Ga", 0.0, 0.5, 0.253], ["In", 0.25, 0.75, 0.253], ["Ga", 0.5, 0.0, 0.253], ["In", 0.75, 0.25, 0.253], ["Ga", 0.5, 0.5, 0.253], ["In", 0.75, 0.75, 0.253], ["As", 0.1151, 0.375, 0.2109], ["As", 0.385, 0.125, 0.2109], ["As", 0.1151, 0.875, 0.2109], ["As", 0.385, 0.625, 0.2109], ["As", 0.6151, 0.375, 0.2109], ["As", 0.885, 0.125, 0.2109], ["As", 0.6151, 0.875, 0.2109], ["As", 0.885, 0.625, 0.2109], ["Ga", 0.0, 0.25, 0.1687], ["In", 0.25, 0.0, 0.1687], ["Ga", 0.0, 0.75, 0.1687], ["In", 0.25, 0.5, 0.1687], ["Ga", 0.5, 0.25, 0.1687], ["In", 0.75, 0.0, 0.1687], ["Ga", 0.5, 0.75, 0.1687], ["In", 0.75, 0.5, 0.1687], ["As", 0.1151, 0.125, 0.1265], ["As", 0.385, 0.375, 0.1265], ["As", 0.1151, 0.625, 0.1265], ["As", 0.385, 0.875, 0.1265], ["As", 0.6151, 0.125, 0.1265], ["As", 0.885, 0.375, 0.1265], ["As", 0.6151, 0.625, 0.1265], ["As", 0.885, 0.875, 0.1265], ["Ga", 0.9957, 0.0017, 0.0842], ["In", 0.257, 0.2438, 0.0851], ["Ga", 0.9958, 0.5055, 0.0859], ["In", 0.2483, 0.7547, 0.0825], ["Ga", 0.4986, 0.0007, 0.0817], ["In", 0.7496, 0.249, 0.0839], ["Ga", 0.4953, 0.5064, 0.0844], ["In", 0.746, 0.7523, 0.0828], ["As", 0.1201, 0.3825, 0.0492], ["As", 0.375, 0.1209, 0.0364], ["As", 0.1216, 0.8962, 0.0402], ["As", 0.3818, 0.6276, 0.0394], ["As", 0.6174, 0.3843, 0.0435], ["As", 0.8643, 0.1075, 0.04], ["As", 0.6211, 0.8832, 0.0384], ["As", 0.8851, 0.6254, 0.0396], ["Ga", 0.0097, 0.2347, 0.0178], ["In", 0.1946, 0.0561, 0.9882], ["Ga", 0.9772, 0.7898, 0.0064], ["In", 0.2424, 0.4961, 0.9979], ["Ga", 0.4876, 0.2689, 0.0041], ["In", 0.7672, 0.9617, 0.982], ["Ga", 0.5025, 0.7585, 0.9983], ["In", 0.7336, 0.5169, 0.9961], ["N", 0.4612, 0.934, 0.5906], ["Al", 0.62, 0.9568, 0.5826], ["Al", 0.9006, 0.4237, 0.773], ["Al", 0.6983, 0.6402, 0.6858], ["Al", 0.1179, 0.5775, 0.4898], ["Al", 0.8996, 0.7898, 0.917], ["Al", 0.1277, 0.6288, 0.6576], ["N", 0.9485, 0.8641, 0.7485], ["Al", 0.6104, 0.6863, 0.5126], ["Al", 0.4011, 0.7867, 0.8548], ["Al", 0.2125, 0.378, 0.7919], ["N", 0.4961, 0.419, 0.5941], ["Al", 0.2996, 0.4111, 0.5035], ["Al", 0.2521, 0.0009, 0.8317], ["Al", 0.0278, 0.1927, 0.8271], ["Al", 0.0932, 0.6106, 0.7808], ["Al", 0.5094, 0.4519, 0.4907], ["Al", 0.9757, 0.4202, 0.4867], ["Al", 0.8459, 0.0647, 0.814], ["N", 0.212, 0.2985, 0.9075], ["N", 0.3233, 0.5108, 0.9427], ["Al", 0.252, 1.0, 0.4692], ["N", 0.7332, 0.9918, 0.5437], ["Al", 0.4525, 0.9101, 0.4896], ["N", 0.5434, 0.8581, 0.8659], ["Al", 0.4767, 0.5499, 0.5678], ["Al", 0.2838, 0.8649, 0.6815], ["Al", 0.6317, 0.3919, 0.5709], ["N", 0.7855, 0.4057, 0.6045], ["N", 0.6372, 0.5735, 0.5523], ["Al", 0.0506, 0.9276, 0.8513], ["N", 0.1943, 0.5166, 0.6884], ["Al", 0.1076, 0.4302, 0.6145], ["N", 0.1457, 0.3324, 0.744], ["Al", 0.8701, 0.1855, 0.4895], ["N", 0.8441, 0.2342, 0.5391], ["Al", 0.2607, 0.6417, 0.7114], ["Al", 0.6055, 0.3821, 0.9255], ["N", 0.7649, 0.0283, 0.7073], ["N", 0.9671, 0.3529, 0.9051], ["Al", 0.2489, 0.8232, 0.7739], ["N", 0.0043, 0.3835, 0.6596], ["N", 0.3022, 0.2973, 0.5412], ["N", 0.9993, 0.6791, 0.8158], ["N", 0.4743, 0.7691, 0.5146], ["Al", 0.9181, 0.8839, 0.5988], ["Al", 0.4488, 0.9024, 0.7796], ["Al", 0.3795, 0.6635, 0.9292], ["N", 0.0845, 0.2027, 0.9739], ["N", 0.1212, 0.0847, 0.8563], ["N", 0.918, 0.9307, 0.8232], ["Al", 0.7044, 0.6671, 0.5924], ["Al", 0.368, 0.3264, 0.5884], ["Al", 0.1012, 0.0191, 0.6019], ["N", 0.3852, 0.6367, 0.8736], ["Al", 0.0786, 0.4322, 0.7099], ["Al", 0.0242, 0.6981, 0.5794], ["Al", 0.5493, 0.1748, 0.6196], ["N", 0.4043, 0.0315, 0.8097], ["Al", 0.203, 0.8638, 0.9123], ["N", 0.6421, 0.2256, 0.5792], ["Al", 0.3169, 0.4358, 0.6672], ["Al", 0.6064, 0.8537, 0.9179], ["N", 0.2239, 0.1172, 0.7257], ["Al", 0.778, 0.0369, 0.6547], ["Al", 0.0209, 0.6687, 0.8671], ["N", 0.8943, 0.8436, 0.9672], ["N", 0.1272, 0.9069, 0.6889], ["Al", 0.5074, 0.5371, 0.8593], ["Al", 0.8393, 0.2732, 0.8855], ["N", 0.1679, 0.7133, 0.7481], ["Al", 0.3644, 0.0419, 0.7157], ["N", 0.6051, 0.6438, 0.7281], ["Al", 0.846, 0.8883, 0.7059], ["Al", 0.8597, 0.4429, 0.6516], ["Al", 0.1038, 0.3849, 0.8727], ["N", 0.392, 0.3873, 0.4571], ["Al", 0.4861, 0.6593, 0.6446], ["Al", 0.2608, 0.6983, 0.6031], ["N", 0.2292, 0.68, 0.4781], ["Al", 0.0731, 0.1911, 0.4715], ["N", 0.4193, 0.6674, 0.596], ["Al", 0.1807, 0.1359, 0.9031], ["Al", 0.4765, 0.7928, 0.5696], ["N", 0.1248, 0.168, 0.5203], ["N", 0.1497, 0.9237, 0.5032], ["N", 0.6417, 0.6027, 0.6367], ["N", 0.8637, 0.4814, 0.5202], ["Al", 0.6759, 0.5797, 0.8092], ["N", 0.1208, 0.5957, 0.6063], ["N", 0.744, 0.7839, 0.9012], ["Al", 0.0212, 0.9651, 0.7804], ["N", 0.7602, 0.473, 0.7861], ["N", 0.8641, 0.2029, 0.84], ["N", 0.3564, 0.0237, 0.5105], ["N", 0.5028, 0.7923, 0.6699], ["Al", 0.3534, 0.0344, 0.61], ["Al", 0.2726, 0.2248, 0.6459], ["Al", 0.6716, 0.7677, 0.8522], ["N", 0.2531, 0.3711, 0.6228], ["N", 0.1414, 0.4251, 0.4998], ["N", 0.8218, 0.2961, 0.7495], ["N", 0.5013, 0.1283, 0.8822], ["Al", 0.7457, 0.62, 0.9037], ["N", 0.3771, 0.7725, 0.8025], ["Al", 0.0821, 0.1888, 0.7437], ["Al", 0.8501, 0.1145, 0.5732], ["Al", 0.4559, 0.996, 0.8621], ["N", 0.6464, 0.9948, 0.9406], ["N", 0.6502, 0.6045, 0.8617], ["N", 0.4512, 0.5181, 0.6687], ["N", 0.8504, 0.16, 0.6274], ["N", 0.5008, 0.124, 0.7333], ["N", 0.3113, 0.909, 0.8715], ["N", 0.738, 0.0944, 0.779], ["N", 0.6215, 0.3699, 0.5165], ["Al", 0.1362, 0.3138, 0.5408], ["N", 0.5841, 0.948, 0.4654], ["N", 0.1727, 0.1128, 0.4404], ["Al", 0.3844, 0.6185, 0.7869], ["N", 0.4871, 0.311, 0.9549], ["N", 0.9521, 0.29, 0.4616], ["N", 0.8591, 0.7441, 0.5789], ["Al", 0.0941, 0.3285, 0.9439], ["N", 0.5813, 0.8781, 0.7519], ["N", 0.2364, 0.7269, 0.9362], ["Al", 0.5647, 0.446, 0.6421], ["Al", 0.8929, 0.7858, 0.7997], ["N", 0.129, 0.1348, 0.6404], ["N", 0.1538, 0.9156, 0.8028], ["Al", 0.5151, 0.2671, 0.7024], ["Al", 0.6418, 0.0272, 0.7424], ["N", 0.7952, 0.5092, 0.6936], ["Al", 0.0656, 0.7973, 0.7226], ["Al", 0.5005, 0.5345, 0.7195], ["N", 0.0356, 0.3617, 0.5753], ["Al", 0.2763, 0.1401, 0.5375], ["Al", 0.2849, 0.263, 0.733], ["N", 0.3482, 0.8879, 0.7341], ["Al", 0.4875, 0.7671, 0.7212], ["N", 0.0942, 0.334, 0.8241], ["N", 0.3582, 0.3004, 0.7798], ["N", 0.6075, 0.2874, 0.656], ["N", 0.0096, 0.6999, 0.6822], ["Al", 0.5532, 0.2624, 0.8626], ["N", 0.8843, 0.9144, 0.6505], ["N", 0.7677, 0.7305, 0.4979], ["N", 0.6286, 0.0277, 0.6314], ["N", 0.0823, 0.486, 0.9585], ["N", 0.3581, 0.9044, 0.4441], ["Al", 0.3694, 0.3697, 0.9214], ["Al", 0.8892, 0.3741, 0.5626], ["Al", 0.5017, 0.3844, 0.7844], ["Al", 0.9006, 0.634, 0.5045], ["Al", 0.7123, 0.4957, 0.51], ["Al", 0.0263, 0.8384, 0.6554], ["N", 0.9885, 0.1487, 0.7029], ["N", 0.4917, 0.3981, 0.8849], ["N", 0.7086, 0.5009, 0.9388], ["Al", 0.18, 0.5824, 0.9293], ["N", 0.6132, 0.568, 0.4707], ["N", 0.9943, 0.5246, 0.7458], ["Al", 0.5055, 0.927, 0.6471], ["N", 0.6372, 0.7983, 0.5718], ["N", 0.3913, 0.6341, 0.7356], ["Al", 0.9888, 0.2152, 0.6542], ["Al", 0.2548, 0.5778, 0.8515], ["N", 0.9079, 0.6273, 0.9048], ["N", 0.7374, 0.7367, 0.803], ["N", 0.0369, 0.6751, 0.526], ["Al", 0.9569, 0.4979, 0.9264], ["Al", 0.2695, 0.9227, 0.5429], ["N", 0.7929, 0.743, 0.7118], ["N", 0.985, 0.5616, 0.4612], ["N", 0.2614, 0.7661, 0.5519], ["N", 0.3981, 0.5271, 0.5214], ["Al", 0.7331, 0.247, 0.7945], ["Al", 0.7677, 0.8263, 0.5426], ["Al", 0.4578, 0.1679, 0.7866], ["Al", 0.6863, 0.7567, 0.7528], ["N", 0.959, 0.0597, 0.4763], ["Al", 0.1194, 0.0616, 0.6887], ["N", 0.2404, 0.5386, 0.8012], ["N", 0.9917, 0.119, 0.78], ["N", 0.363, 0.9944, 0.6623], ["Al", 0.6123, 0.1257, 0.9172], ["N", 0.2027, 0.0112, 0.9328], ["Al", 0.8563, 0.1406, 0.7365], ["N", 0.0453, 0.8206, 0.8899], ["N", 0.0701, 0.8397, 0.6052], ["N", 0.5622, 0.3915, 0.7335], ["N", 0.9692, 0.0138, 0.5693], ["N", 0.5075, 0.5305, 0.805], ["Al", 0.3464, 0.6764, 0.5142], ["Al", 0.7354, 0.2646, 0.6223], ["N", 0.2589, 0.7225, 0.6596], ["Al", 0.0426, 0.0273, 0.5209], ["N", 0.3954, 0.1841, 0.6117], ["N", 0.2342, 0.0317, 0.5767], ["Al", 0.6866, 0.2326, 0.5276], ["Al", 0.6872, 0.018, 0.4928], ["Al", 0.1468, 0.7751, 0.513], ["N", 0.1295, 0.5471, 0.8794], ["N", 0.358, 0.292, 0.6879], ["N", 0.6904, 0.2616, 0.9026], ["Al", 0.9024, 0.6215, 0.7126], ["N", 0.5066, 0.7503, 0.9466], ["N", 0.5777, 0.2647, 0.8098], ["N", 0.7162, 0.1632, 0.4787], ["Al", 0.7207, 0.4212, 0.736]]}, "definitions": "The barrier for holes is the channel's valence edge less the insulator's, and that for electrons is the insulator's conduction edge less the channel's. By our own rule, the glass's valence edge passes over one filled level for every 20 anions, which in oxides usually puts it 0.2 to 0.7 eV under the highest, and with nitrogen can put it further. Its conduction edge passes over up to as many empty levels that are spread over fewer than ten atoms.", "run_times": ["r²SCAN and HSE06 on the channel's crystal in our DFT code (8 atoms): 279 s on 16 vCPUs (AMD EPYC).", "melt, quench and vibrations of the glass with PET-MAD, 6 runs (142 atoms): 3,089 to 3,964 s each on 4 vCPUs (AMD EPYC).", "r²SCAN relaxation of the glass in our DFT code, 6 runs (142 atoms): 77 to 174 s each on 16 vCPUs (AMD EPYC, Intel Xeon).", "levels of the glass in our DFT code, once with HSE06 and twice with dielectric-dependent PBE0, 6 runs (142 atoms): 147 to 551 s each on 16 vCPUs (AMD EPYC, Intel Xeon).", "melt and quench of the insulator on the channel with PET-MAD, 10 runs (298 atoms): 671 to 1,492 s each on 16 vCPUs (AMD EPYC, Intel Xeon).", "r²SCAN relaxation of the stack in our DFT code, 10 runs (298 atoms): 387 to 1,276 s each on 16 vCPUs (Intel Xeon)."]}